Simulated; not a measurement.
{"reaction": "ZnEt2(NH3) → ZnEt2 + NH3", "what": "Loss of NH3 from amminediethylzinc as a neutral molecule, in the gas", "ligands": {"Et": "ethyl", "NH3": "ammine"}, "about": "Each species is calculated as one uncharged molecule in vacuum, in its lowest form found, whatever its form in a real solid, liquid or vapour. Molecules are chosen to fill series, and some have never been made.", "series": ["Loss of L from ZnEt2L as a neutral molecule, in the gas", "Loss of NH3 from Zn(NH3)Z2 as a neutral molecule, in the gas"], "method": {"program": "The DFT code, in Gaussian basis sets, with all electrons and scalar relativity (X2C).", "structures": "Shapes, conformers and spins were searched with the learned potential OrbMol-v2. The lowest few of each spin were then relaxed in PBE0-D3(BJ), which also gave the harmonic vibrations. That used x2c-TZVPPall on C and H, and the energies' basis on other atoms.", "energies": "Single points on those structures, each with a search for lower electronic states, in x2c-TZVPPall (quadruple zeta from K on) with added diffuse functions, and with no counterpoise correction. Open shells are unrestricted, and so is a singlet where that lowers it. Each species has the spin that is lowest in ωB97M-V, which is the main method. ωB97M(2) is a double hybrid.", "CCSD(T)": "On restricted Hartree–Fock orbitals, in x2c-TZVPPall, plus MP2's change on going to x2c-QZVPPall with added diffuse functions. Hf to Hg instead have cc-pwCVTZ-PP and cc-pwCVQZ-PP, with core potentials. The valence is correlated, with any shells just under it, and the rest is frozen. It isn't extrapolated to a complete basis.", "thermal_terms": "An ideal gas at 1 bar, of rigid rotors with PBE0-D3(BJ)'s unscaled harmonic vibrations. The entropy of modes under about 100 cm⁻¹ is damped by Grimme's formula. Only one conformer counts, so entropies and free energies of floppy molecules are rough. All the methods share these terms, and the spin–orbit shift.", "charges_and_bond_orders": "Intrinsic charges and spin populations come from the DFT code's own form of intrinsic atomic orbitals, and bond orders are Wiberg–Mayer indices in similar orbitals.", "spin_orbit_coupling": "Only degenerate radicals' first-order lowering is counted, from their PBE0 orbitals, or for a free atom from the DFT code's built-in PBE atom."}, "check_against_measurements": "This reaction counts as unchecked, as the check had too few cases like it. On 25 measured binding enthalpies of neutral ligands (mostly CO on transition metals, and amines and ethers on group 13), ωB97M-V is off by a mean of 13 kJ/mol (12%), and misses the marks that were set beforehand.", "check_of_the_search": "Of 139 random reactions that were searched again, with 2.5 times the effort and other random starts, 0 of 263 species and 2 of 32 saddles came out over 4 kJ/mol lower. The largest fall in a barrier was 41 kJ/mol (13%). The reaction enthalpies moved by a mean of 0.1 kJ/mol (0.04%). That leaves out 1 whose repeat hadn't ended.", "products_less_reactants": {"enthalpy_at_298_K_kJ_per_mol": {"ωB97M-V": 32.0, "PBE0-D3(BJ)": 31.1, "r²SCAN-D4": 33.3, "ωB97M(2)": 30.8, "CCSD(T)": 32.2}, "agreement": "The 5 values agree on its sign. They span 3 kJ/mol, or 8% of ωB97M-V's.", "its_parts_kJ_per_mol": {"ωB97M-V electronic energy": 37.6, "spin–orbit shift": 0.0, "PBE0-D3(BJ) zero-point energy": -6.8, "heating to 298 K": 1.2}, "PBE0-D3(BJ)_entropy_at_298_K_J_per_mol_K": 135, "ωB97M-V_Gibbs_energy_at_1_bar_kJ_per_mol": {"298 K": -8, "500 K": -36, "700 K": -64}, "D3(BJ)_dispersion's_part_of_PBE0's_value_kJ_per_mol": 9.5}, "the_broken_bond_in_PBE0-D3(BJ)": {"ligand": "NH3", "distances_Å": {"Zn–N": 2.338}, "bond_order": 0.1, "relaxed_force_constant_N_per_m": 27, "ligand's_intrinsic_charge_e": 0.04, "ligand's_Bader_charge_e": 0.07, "electronic_energy_to_part_the_unrelaxed_fragments_kJ_per_mol": 51, "their_relaxation_afterwards_kJ_per_mol": {"the rest": -14, "the ligand": 0}}, "ceilings_on_the_rate": {"method": "A rough ceiling, as no path was searched: the equilibrium constant, times the rate at which the two products would rejoin if every collision of hard spheres 5 Å across did so, and at most kT/h. A barrier to rejoining, a change of spin or the need to line up makes the real rate lower, perhaps by powers of ten. It's the forward rate alone, in the high-pressure limit, so a small molecule at a reactor's pressure can be far slower, and a surface far faster. The rates aren't checked against measurements, and an error of 10 kJ/mol changes one 8-fold at 300 °C. The methods share their entropies, whose error can be tenfold too, and isn't in the spread.", "200 °C": "In every method it's at the cap that kT/h sets, 10^13.0 per s, so the energies don't limit it.", "300 °C": "In every method it's at the cap that kT/h sets, 10^13.1 per s, so the energies don't limit it.", "400 °C": "In every method it's at the cap that kT/h sets, 10^13.1 per s, so the energies don't limit it."}, "species": [{"species": "ZnEt2(NH3)", "name": "amminediethylzinc", "formula": "C4H13NZn", "spin": "singlet", "starts_relaxed": {"by the learned potential": 48, "by DFT, until clearly higher": 4}, "in_PBE0-D3(BJ)": {"bonds_to_the_centre": [{"ligand": "Et", "count": 2, "distances_Å": {"Zn–C": 1.969}, "bond_order": 0.51, "relaxed_force_constant_N_per_m": 195, "ligand's_intrinsic_charge_e": -0.62}, {"ligand": "NH3", "count": 1, "distances_Å": {"Zn–N": 2.338}, "bond_order": 0.1, "relaxed_force_constant_N_per_m": 27, "ligand's_intrinsic_charge_e": 0.04}], "angles_degrees": {"C–Zn–C": [158], "C–Zn–N": [101]}, "centre's_charge_e": {"intrinsic": 1.21, "Bader": 0.85}, "dipole_moment_D": 3.33, "highest_filled_level_eV": -5.93, "orbital_gap_eV": 5.26, "zero_point_energy_kJ_per_mol": 435.3, "entropy_at_298_K_J_per_mol_K": 434, "strongest_harmonic_infrared_bands_[cm⁻¹,km/mol]": [[439, 67], [1111, 187], [3008, 156], [3061, 136], [3079, 130]], "atoms_Å": "Zn 0.000 0.000 0.000; C 1.895 0.335 -2.291; C 0.490 0.657 -1.790; H 2.667 0.765 -1.645; H 2.086 0.719 -3.299; H 2.077 -0.744 -2.332; H 0.341 1.743 -1.800; H -0.248 0.268 -2.501; C -0.556 -1.239 2.664; C -1.167 -0.424 1.528; H 0.294 -0.725 3.124; H -1.268 -1.443 3.472; H -0.194 -2.213 2.320; H -2.049 -0.945 1.139; H -1.556 0.521 1.927; N 2.077 -0.718 0.800; H 1.967 -1.465 1.474; H 2.660 -1.048 0.042; H 2.576 0.033 1.259"}}, {"species": "ZnEt2", "name": "diethylzinc (DEZ)", "formula": "C4H10Zn", "spin": "singlet", "starts_relaxed": {"by the learned potential": 32, "by DFT, until clearly higher": 2}, "in_PBE0-D3(BJ)": {"bonds_to_the_centre": [{"ligand": "Et", "count": 2, "distances_Å": {"Zn–C": 1.941}, "bond_order": 0.54, "relaxed_force_constant_N_per_m": 216, "ligand's_intrinsic_charge_e": -0.57}], "angles_degrees": {"C–Zn–C": [179]}, "centre's_charge_e": {"intrinsic": 1.14, "Bader": 0.8}, "dipole_moment_D": 0.19, "highest_filled_level_eV": -6.54, "orbital_gap_eV": 6.18, "zero_point_energy_kJ_per_mol": 337.9, "entropy_at_298_K_J_per_mol_K": 377, "strongest_harmonic_infrared_bands_[cm⁻¹,km/mol]": [[576, 42], [637, 30], [3025, 164], [3084, 71], [3103, 85]], "atoms_Å": "Zn 0.000 0.000 0.000; C -0.057 -0.096 -2.931; C 0.087 0.854 -1.741; H -0.003 0.433 -3.888; H 0.727 -0.857 -2.943; H -1.013 -0.626 -2.916; H -0.689 1.626 -1.784; H 1.038 1.394 -1.808; C -1.222 -1.904 1.866; C -0.102 -0.873 1.731; H -1.123 -2.713 1.138; H -1.236 -2.369 2.857; H -2.208 -1.458 1.711; H -0.213 -0.099 2.498; H 0.866 -1.345 1.932"}}, {"species": "NH3", "name": "ammonia", "formula": "H3N", "smiles": "N", "spin": "singlet"}], "run_times": ["search over shapes, conformers and spins, with the learned potential OrbMol-v2, 3 runs (4 to 19 atoms): 11 to 188 s each on 4 vCPUs (AMD EPYC).", "PBE0-D3(BJ) relaxations and vibrations, in the DFT code (19 atoms): 235 s on 8 vCPUs (AMD EPYC).", "single points in four functionals, with PBE0's charges and bond orders, in the DFT code (19 atoms): 102 s on 8 vCPUs (AMD EPYC).", "PBE0-D3(BJ) relaxations and vibrations, in the DFT code, 2 runs (4 to 15 atoms): 7 to 100 s each on 4 vCPUs (AMD EPYC).", "single points in four functionals, with PBE0's charges and bond orders, in the DFT code, 2 runs (4 to 15 atoms): 15 to 84 s each on 4 vCPUs (AMD EPYC).", "CCSD(T) in a triple-zeta basis, and MP2 in a quadruple-zeta one, in the DFT code, 2 runs (15 to 19 atoms): 62 to 249 s each on 16 vCPUs (AMD EPYC).", "CCSD(T) in a triple-zeta basis, and MP2 in a quadruple-zeta one, in the DFT code (4 atoms): 3 s on 4 vCPUs (AMD EPYC).", "PBE0-D3(BJ) single points of the two unrelaxed fragments, in the DFT code (15 atoms): 10 s on 4 vCPUs (AMD EPYC)."]}